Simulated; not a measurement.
{"property": "core-level binding energies and their shifts (XPS)", "surface": "β-Si₃N₄(0001) with 6.0 F and 6.0 NH per nm²", "species": "HfCp2Me2 (bis(cyclopentadienyl)dimethylhafnium), after a reaction on the surface. It is split into C11H13FHf (with F from the slab, with no bond to the surface) and CH3 (bonded to the surface's Si). Within the adsorbate 1 Hf–C bond opened. Within the slab 1 Si–F bond opened.", "structure_from": "r²SCAN+rVV10 in our DFT code relaxed it, after a search with a learned potential. That search was for the whole adsorbate and met this product on the way, so other products may lie lower, and the barrier to it wasn't calculated. In that functional it lies at -1.49 eV from the clean slab and the free adsorbate.", "series": ["Core levels of the products of the adsorption of compounds of Hf on β-Si₃N₄(0001) with 6.0 F and 6.0 NH per nm², changing the ligands"], "slab": "The slab was cut from the bulk crystal, with five atomic planes. Its lowest layers are held at the bulk's places, and their cut bonds are capped with H. Its top was annealed with the learned potential PET-MAD-S 1.6, and r²SCAN+rVV10 then chose among several forms. Here its cell has 45 Si, 60 N, 43 H, 9 F, Hf and 12 C in all, on 1.50 nm², which makes 0.67 of the added species per nm². The crystal's own narrow channels run straight through the slab, to its held back. Its lowest empty level lies at its back.", "definition": "A binding energy is the energy that takes one electron out of that atom's core shell, with the other electrons relaxed and the nuclei held, as in the main line of an X-ray photoelectron spectrum (XPS). It counts from the clean face's vacuum level, with the substrate's own lines held where they are on the clean face, as spectra are aligned in practice. A measured spectrum counts from the sample's Fermi level, and so lies several eV lower, so it's the distances between the lines here, the substrate's included, that compare with one. A shift is this line less the other, so that a positive one is a higher binding energy. Its initial-state part is the change in the depth of the shell's Kohn–Sham level without a hole, and its final-state part is the rest, which is negative where the hole is better screened. Satellites, multiplets and vibrations are left out.", "method": "Plane-wave PAW DFT in VASP 6.6.1, in r²SCAN, HSE06 and PBEsol, all on that one structure, with a cutoff of 450 eV, real-space projectors, Gaussian smearing of 0.05 eV, the Γ point, and the Coulomb kernel cut off across the vacuum. The PAW files are Si_GW, N_GW, H, F, Hf_sv_GW and C. Each energy is the difference of two self-consistent total energies, with and without the hole (ΔSCF). The hole is spherical and has no spin, and the rest of the core is frozen. The runs have no spin. The electron leaves the slab. Our own classical correction turns the thin slab, with a hole in every cell, into a thick solid with one hole. It treats the hole as a charge in a layered dielectric (after Komsa and Pasquarello, Phys. Rev. Lett. 110, 095505, 2013), whose permittivity is the slab's own answer to a field in r²SCAN. With a hole the bands' fillings are held, with few or no empty bands, so VASP's warnings of too few bands and of their order are expected. The energy is minimised until a step gains under 3 meV, or for at most 16 steps (twice, if those still gain over 30), in PBEsol from the ground state's orbitals, and then in each other functional from the last one's. That aims at the state which grows out of the ground state, though where the hole pulls an empty level down, electrons can drift into it. Charges are Bader's, from critic2, and count the hole's own. They're only a rough guide to a shift, since a hole makes its atom's basin swell, and the border between two atoms of one element moves easily. So a species' gain of Bader electrons overstates what the hole draws from the slab, most of all where its atom is bonded to the surface. A bond here is a distance within about 0.4 Å of the sum of two covalent radii.", "scale": "The calculation gives only differences, so each functional is made to match one measured line of each element, which no shift depends on: Hf 4f7/2 at 14.2 eV from the Fermi level in hafnium (as given by the X-Ray Data Booklet), with HSE06 made to match r²SCAN on HfCl4 gas instead; C 1s at 290.84 eV in CH4 gas (as given by Wang and Chong, 2025); Si 2p3/2 at 107.1 eV in SiH4 gas (our estimate from the 107.3 eV that Ozaki et al., 2016 give for Si 2p, which we take for the doublet's centre); F 1s at 694.31 eV in HF gas (as given by Beach, 1985); N 1s at 405.52 eV in NH3 gas (as given by Jana and Herbert, 2023). ", "known_errors": "Our lab check was on OH, water and small molecules on oxides, half of them on TiO₂. r²SCAN missed 14 measured shifts between two lines of one element in one sample by 0.30 eV on average, or 11% of their mean size (HSE06 by 0.31 eV and PBEsol by 0.29 eV), and by 1.1 at most, and had the right sign in 14 of the 14 of 0.2 eV or more. It missed 4 distances between lines of unlike elements by 0.34 eV on average, or 0.16% (HSE06 by 0.26 eV and PBEsol by 0.53 eV), and by 0.5 at most. That met our own marks. It had no case like this one, with such a species on this sort of substrate, so these values' errors may be larger. A transition metal's own line in a compound is less sure: r²SCAN missed 6 measured shifts of Ti, Cr, Fe and Co between gases by 0.45 eV on average, or 18% (HSE06 by 0.30 eV). The scale of Hf is set in a metallic crystal, and carries over to other materials less well. On such scales r²SCAN's binding energies of gases were off from measurements by -0.1 to +0.1 eV for Sn, -1.2 to -0.3 eV for Ti, -1.1 to -0.3 eV for Cr, +0.3 to +0.4 eV for Fe and +0.2 to +0.9 eV for Co (at most 0.3%), and no other element was tested. A distance between such a line and another element's has that error too, and shifts between like compounds should be surer. On the molecules by which we chose the PAW files, r²SCAN's shifts differed on average from those of all-electron PySCF, whose whole core relaxes, by 0.04 eV for Hf (2%; 3 molecules; 0.25 eV in the final-state part alone), 0.05 eV for C (1%; 10 molecules; 0.03 eV in the final-state part alone), 0.18 eV for Si (7%; 6 molecules; 0.11 eV in the final-state part alone), 0.03 eV for F (3%; 8 molecules; 0.01 eV in the final-state part alone) and 0.04 eV for N (1%; 8 molecules; 0.02 eV in the final-state part alone). In tests on a few insulators and semiconductors, a line moved by 0.03 eV on average and 0.16 at most with the holes twice as far apart, at the same coverage (21 holes, in PBEsol); by 0.03 eV on average and 0.10 at most with a thicker slab (9 holes, in PBEsol); by 0.01 eV on average and 0.08 at most with a finer k-mesh (15 holes, in PBEsol); by 0.03 eV on average and 0.13 at most with a cutoff of 600 eV and exact projectors (9 holes, in r²SCAN). Between our thin slabs of one compound, the distance of the substrate's own lines from each other varies by up to about 0.4 eV (0.7 in SrTiO₃). No shift of a surface species from a free molecule was checked against measurements, and such a one also has the error of the face's vacuum level. The lines are for this coverage, and include the field of the species in the other cells. In three PBEsol tests outside metals, a quarter of the coverage moved a line by 0.14 to 0.37 eV, or 14 to 27% of the species' change to the vacuum level. A line also depends on its structure: bonds 0.02 Å shorter moved one molecule's Hf 4f by 0.22 eV.", "substrate": {"about": "Its own lines are of a hole on one atom near the clean slab's middle, which is only 4 Å under its outermost atoms, moved by their initial-state shifts to the mean of that element's atoms there.", "binding_energy_eV": {"Si 2p3/2": {"r²SCAN": 106.79, "HSE06": 106.86, "PBEsol": 106.63}, "N 1s": {"r²SCAN": 402.71, "HSE06": 402.8, "PBEsol": 402.81}}, "standard_deviation_of_those_atoms'_levels_in_r²SCAN_eV": {"Si": 0.01, "N": 0.11}, "electronic_permittivity_in_the_slab's_middle_in_r²SCAN": 4.0, "change_of_the_vacuum_level_from_the_clean_face's_in_r²SCAN_eV": -0.71}, "lines": [{"line": "Hf 4f7/2", "atom": "Hf1", "which_is": "Hf in C11H13Hf, bonded to 11 C, and to F of the surface", "atoms_like_it_with_itself": 1, "bond_lengths_ang": {"C": "2.24 to 2.53", "surface F": [1.96]}, "height_over_the_clean_face's_outermost_heavy_atom_ang": 2.7, "binding_energy_eV": {"r²SCAN": 21.45, "HSE06": 21.31, "PBEsol": 21.21}, "shifts": [{"from": "free HfCp2Me2's Hf bonded to 12 C", "eV": {"r²SCAN": 0.49, "HSE06": 0.53, "PBEsol": 0.42}, "initial-state_part_in_r²SCAN_eV": 1.1, "final-state_part_in_r²SCAN_eV": -0.61}], "in_r²SCAN": {"bader_charge_without_and_with_the_hole_e": [2.24, 2.15], "species'_gain_of_bader_electrons_with_the_hole": 0.14, "correction_for_the_hole's_images_already_included_eV": 2.56}}, {"line": "C 1s", "atom": "C2", "which_is": "C in CH3, bonded to 3 H, and to Si of the surface", "atoms_like_it_with_itself": 1, "bond_lengths_ang": {"H": [1.09, 1.09, 1.09], "surface Si": [1.86]}, "height_over_the_clean_face's_outermost_heavy_atom_ang": 0.4, "binding_energy_eV": {"r²SCAN": 289.37, "HSE06": 289.42, "PBEsol": 289.39}, "shifts": [{"from": "free HfCp2Me2's C bonded to 3 H and Hf", "eV": {"r²SCAN": 0.94, "HSE06": 0.98, "PBEsol": 0.82}, "initial-state_part_in_r²SCAN_eV": 1.56, "final-state_part_in_r²SCAN_eV": -0.62}], "in_r²SCAN": {"bader_charge_without_and_with_the_hole_e": [-0.72, -1.42], "species'_gain_of_bader_electrons_with_the_hole": 0.21, "correction_for_the_hole's_images_already_included_eV": 2.23}}, {"line": "C 1s", "atom": "C3", "which_is": "C in C11H13Hf, bonded to H, 2 C and Hf", "atoms_like_it_with_itself": 10, "bond_lengths_ang": {"H": [1.08], "C": [1.41, 1.42], "Hf": [2.51]}, "height_over_the_clean_face's_outermost_heavy_atom_ang": 2.5, "binding_energy_eV": {"r²SCAN": 290.0, "HSE06": 290.08, "PBEsol": 290.05}, "shifts": [{"from": "free HfCp2Me2's C bonded to H, 2 C and Hf", "eV": {"r²SCAN": -0.14, "HSE06": -0.14, "PBEsol": -0.18}, "initial-state_part_in_r²SCAN_eV": 0.59, "final-state_part_in_r²SCAN_eV": -0.73}], "in_r²SCAN": {"bader_charge_without_and_with_the_hole_e": [-0.08, -1.27], "species'_gain_of_bader_electrons_with_the_hole": 0.08, "range_of_the_like_atoms'_initial-state_shifts_from_this_one_eV": [-0.18, 0.1], "correction_for_the_hole's_images_already_included_eV": 2.55}}, {"line": "C 1s", "atom": "C4", "which_is": "C in C11H13Hf, bonded to 3 H and Hf", "atoms_like_it_with_itself": 1, "bond_lengths_ang": {"H": [1.09, 1.1, 1.1], "Hf": [2.24]}, "height_over_the_clean_face's_outermost_heavy_atom_ang": 3.0, "binding_energy_eV": {"r²SCAN": 288.39, "HSE06": 288.43, "PBEsol": 288.48}, "shifts": [{"from": "free HfCp2Me2's C bonded to 3 H and Hf", "eV": {"r²SCAN": -0.04, "HSE06": -0.02, "PBEsol": -0.08}, "initial-state_part_in_r²SCAN_eV": 0.72, "final-state_part_in_r²SCAN_eV": -0.76}], "in_r²SCAN": {"bader_charge_without_and_with_the_hole_e": [-0.41, -1.24], "species'_gain_of_bader_electrons_with_the_hole": 0.08, "correction_for_the_hole's_images_already_included_eV": 2.55}}, {"line": "Si 2p3/2", "atom": "Si5", "which_is": "surface Si bonded to 3 N, and to C of the species", "atoms_like_it_with_itself": 1, "bond_lengths_ang": {"N": [1.71, 1.74, 1.75], "species C": [1.86]}, "height_over_the_clean_face's_outermost_heavy_atom_ang": -1.2, "binding_energy_eV": {"r²SCAN": 106.46, "HSE06": 106.52, "PBEsol": 106.35}, "shifts": [{"from": "the substrate's own line", "eV": {"r²SCAN": -0.33, "HSE06": -0.34, "PBEsol": -0.28}, "initial-state_part_in_r²SCAN_eV": -0.5, "final-state_part_in_r²SCAN_eV": 0.17}], "in_r²SCAN": {"bader_charge_without_and_with_the_hole_e": [3.02, 2.75], "correction_for_the_hole's_images_already_included_eV": 2.09}}, {"line": "F 1s", "atom": "F6", "which_is": "surface F bonded to Hf of the species", "atoms_like_it_with_itself": 1, "bond_lengths_ang": {"species Hf": [1.96]}, "hydrogen_bonds": ["accepted from N, 2.18 Å from the H", "accepted from N, 2.06 Å from the H"], "height_over_the_clean_face's_outermost_heavy_atom_ang": 0.7, "binding_energy_eV": {"r²SCAN": 689.79, "HSE06": 689.66, "PBEsol": 689.82}, "in_r²SCAN": {"bader_charge_without_and_with_the_hole_e": [-0.73, 0.01], "correction_for_the_hole's_images_already_included_eV": 2.4}}], "agreement_of_the_functionals": {"shifts_whose_sign_they_agree_on": 4, "shifts_whose_sign_they_disagree_on": 0, "other_shifts_within_0.1_eV_of_zero_in_one_or_more": 1, "their_mean_span": "0.09 eV, or 22% of the shifts' mean size"}, "clean_face's_top_atoms'_binding_energies_in_r²SCAN_eV": ["F bonded to Si, 0.0 Å deep: 691.83", "Si bonded to F and 3 N, 1.3 Å deep: 107.45", "Si bonded to 4 N, 2.7 Å deep: 106.91"], "structure": {"about": "In Å, with z along the outward normal. The atoms with lines are numbered, and the rest of the species and the slab's nearest atoms follow.", "cell_ang": [[13.158, 0.0, 0.0], [-6.579, 11.395, 0.0], [0.0, 0.0, 24.0]], "atoms": ["Hf1 0.00 0.00 0.00", "C2 0.26 5.23 -2.26", "C3 -1.94 -1.58 -0.18", "C4 -0.02 2.22 0.30", "Si5 -0.27 4.47 -3.87", "F6 0.11 0.19 -1.95", "C -2.47 -0.29 -0.44", "C -1.54 -1.61 1.18", "C -1.78 -0.34 1.74", "C -2.36 0.47 0.74", "H -2.85 0.06 -1.38", "H -1.86 -2.39 -0.88", "H -1.10 -2.46 1.68", "H -1.57 -0.04 2.76", "H -2.67 1.50 0.86", "C 1.48 -0.83 1.85", "C 1.56 -1.77 0.79", "C 2.22 -1.16 -0.29", "C 2.52 0.17 0.07", "C 2.06 0.38 1.40", "H 1.03 -0.99 2.82", "H 1.21 -2.79 0.82", "H 2.42 -1.63 -1.24", "H 2.98 0.91 -0.56", "H 2.14 1.30 1.95", "H -0.84 2.62 -0.32", "H 0.92 2.65 -0.07", "H -0.17 2.58 1.32", "H 0.02 6.29 -2.15", "H 1.32 5.09 -2.07", "H -0.29 4.70 -1.47", "N 0.37 2.89 -3.98", "N -2.00 4.25 -3.81", "N 0.20 5.26 -5.36", "H -1.45 -0.41 -3.17", "H -4.83 10.81 -3.16", "H 1.84 7.10 -3.18", "F -2.18 1.88 -2.66", "F 2.59 1.82 -2.66", "H -1.81 7.39 -3.10", "H 0.36 2.32 -3.14", "F -2.16 9.45 -2.67", "N 2.25 6.65 -3.99", "F 0.21 -2.40 -2.63", "F 2.58 9.36 -2.68", "N -2.04 -0.61 -3.97", "N -4.35 10.43 -3.97", "N -2.11 7.00 -3.98", "Si -0.28 4.45 -6.82", "Si -2.65 2.68 -3.96", "Si -3.05 5.59 -3.96", "Si 1.22 6.65 -5.36", "N 4.59 8.05 -3.78", "Si 0.87 2.02 -5.36", "Si -2.67 10.28 -3.95"]}, "run_times": ["the ground state of a slab in VASP, in PBEsol and then r²SCAN and then HSE06, with its answer to a field (170 atoms): 2,685 s on 16 vCPUs (AMD EPYC).", "a core hole of a slab in VASP, in PBEsol and then r²SCAN and then HSE06, 6 runs (170 atoms): 1,055 to 1,688 s each on 16 vCPUs (AMD EPYC)."]}